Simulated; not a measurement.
{"formula": "Zr2SeS3", "space_group": "C2/m", "property": "refractive index and optical absorption", "method": {"name": "r²SCAN+rVV10 by independent particles, moved to HSE06's gap, without excitons, local fields, phonons or spin–orbit coupling", "program": "dft", "known_error": "In our tests on 54 crystals with direct gaps over 1.2 eV, it missed the refractive index measured below the gap by 3% on average, while Abbe numbers were about a quarter too high, and absorption near the edge was often only half the measured."}, "notes": ["Local fields would lower the index and the absorption most for light polarised perpendicular to its layers. In our tests on four layered semiconductors, that index less the one within the layers was 0.2 to 0.6 too high, so a large birefringence may be half the real one, and a small one many times too small or of the wrong sign.", "The onsets share the error of HSE06's gap. In our tests on 150 semiconductors to which it gave 1 to 4 eV, HSE06 missed the measured gap by 0.3 eV on average, and was up to about 1 eV too narrow in ionic ones.", "Coordinates of k are in the reciprocal axes of the conventional cell."], "caution": "Some of these results are doubtful; see the notes after them.", "values": {"refractive_index_at_long_wavelengths": 2.92, "electronic_permittivity": 8.56, "refractive_index_at_589_nm": 3.84, "refractive_index_at_589_nm_by_polarisation": {"perpendicular to the bc plane": 3.02, "along c": 4.12, "along b": 4.25}, "birefringence_at_long_wavelengths": 0.496, "birefringence_at_589_nm": 1.238, "abbe_number": null, "onset_of_direct_absorption_at_1_per_μm_eV": 2.07, "onset_above_band_gap_eV": 0.73, "onset_of_direct_absorption_at_10_per_μm_eV": 2.23, "direct_absorption_at_589_nm_per_μm": 2.0, "efficiency_of_an_ideal_solar_cell_0.5_μm_thick_by_direct_absorption_percent": 14.7}, "structure": {"cell": {"a": 16.075, "b": 3.707, "c": 12.832, "beta": 130.54}, "sites": [["Zr", "4i", 0.2457, 0, 0.1206], ["Zr", "4i", 0.2528, 0, 0.626], ["Se", "4i", 0.1209, 0, 0.6865], ["S", "4i", 0.1314, 0, 0.1949], ["S", "4i", 0.3677, 0, 0.0549], ["S", "4i", 0.3662, 0, 0.5518]], "relaxed_in": "r²SCAN+rVV10", "starting_structure": "a calculated one from the Alexandria database"}, "ground_state": {"method": "r²SCAN+rVV10", "program": "dft", "energy_above_hull_meV_per_atom": 10, "magnetic_order": "none"}, "notes_on_the_results": {"notes": ["Every transition is moved up by 0.43 eV, which makes the least direct gap 1.49 eV, as in HSE06. The band gap in HSE06 is 1.34 eV, and without phonons nothing is absorbed between the two.", "The transition across r²SCAN+rVV10's least direct gap, at the zone-boundary point k = (1, 0, −1), is forbidden or nearly so: its Kane energy 2|p|²/m is under 0.01 eV. The first transition at that point whose mean Kane energy is 1 eV or more lies 0.74 eV higher.", "Direct absorption that is under 1 per μm, but can still matter in a thick piece, begins at the least direct gap of 1.49 eV.", "Some polarisation reaches 1 per μm at 2.05 eV, and at 2.18 eV all of them do, a spread of 0.13 eV. The first polarisation lies along b and the last perpendicular to the bc plane, 90° apart.", "Up to 8 eV, the mean ε₂, smoothed, has peaks of 14 at 2.9 eV and 10 at 5.9 eV.", "Light of 589 nm lies above the direct gap, so the index there is the real part of a complex one, which we haven't tested and which can change fast with the wavelength. The mean index rises by 0.5091 from 656 to 486 nm, for an Abbe number of 5.6, which doesn't count, since the crystal absorbs at or near those wavelengths.", "Sunlight (AM1.5G) offers 35.0 mA/cm² above the band gap of 1.34 eV, of which a film 500 nm thick on a mirror, with no reflection at its front, absorbs 15.7 by direct transitions. With only the radiative loss of a perfect absorber with that gap, a film's efficiency would be 14.7%.", "Spin–orbit coupling, which is left out, narrows the band gap by 0.07 eV, and may move the onsets by as much.", "The remaining notes are on the crystal's structure and ground state.", "At its size, the gap in r²SCAN+rVV10 is typically 20 to 40% too narrow, by our tests, and can be under half the real one."]}, "run_times": {"this_property": ["HSE06 single point with band energies (12 atoms, 60 k-points, bands at 6 k-points): 31 s on 16 vCPUs (AMD EPYC).", "r²SCAN+rVV10 single point with independent-particle optics, 2 runs (12 atoms, 120 k-points): 14 s (1 k-point for the optics, 39 empty bands) and 5.1 min (74 empty bands) on 16 vCPUs (AMD EPYC).", "Together these used 93 vCPU-minutes."]}}